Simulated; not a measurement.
{"formula": "Ba2SrU3N8", "space_group": "R3m", "property": "band gap", "method": {"name": "HSE06, without phonons or spin–orbit coupling, but for the values that name the coupling", "program": "dft", "known_error": "In our three tests on gaps that end in an empty f level, HSE06 without spin–orbit coupling lay 0 to 1.1 eV above the measured optical gap."}, "notes": ["The change that spin–orbit coupling makes to the gap is from HSE06 made self-consistent with it.", "Coordinates of k are in the reciprocal axes of the conventional cell.", "The remaining notes are on the crystal's structure and ground state.", "In our tests against measurement, r²SCAN bound U₂N₃ too strongly, by 0.12 to 0.15 eV per atom, though it had UN's formation energy right."], "values": {"band_gap_eV": 2.33, "gap_type": "indirect", "valence_top_at": "zone-boundary point k = (0, 0.5, 1)", "conduction_bottom_at": "zone-boundary point k = (0, 0, 1.5)", "least_direct_gap_eV": 2.52, "least_direct_gap_at": "zone-boundary point k = (0, 0.5, 1)", "band_gap_with_spin_orbit_eV": 2.14, "least_direct_gap_with_spin_orbit_eV": 2.22}, "structure": {"cell": {"a": 7.031, "c": 18.783}, "sites": [["Ba", "3a", 0, 0, 0], ["Ba", "3a", 0, 0, 0.3812], ["Sr", "3a", 0, 0, 0.5997], ["U", "9b", 0.1667, 0.8333, 0.8333], ["N", "3a", 0, 0, 0.2244], ["N", "3a", 0, 0, 0.775], ["N", "9b", 0.1417, 0.8583, 0.1125], ["N", "9b", 0.1918, 0.8082, 0.5555]], "relaxed_in": "r²SCAN", "starting_structure": "a calculated one from the Alexandria database"}, "ground_state": {"method": "r²SCAN", "program": "dft", "energy_above_hull_meV_per_atom": 21, "band_gap_eV": 1.45, "band_gap_with_spin_orbit_eV": 1.2, "magnetic_order": "none"}, "run_times": {"this_property": ["HSE06 single point (14 atoms, 4×4×4 k-mesh): 51 s on 16 vCPUs (Intel Xeon).", "HSE06 single point with band energies (14 atoms, 16 k-points, bands at 2 k-points): 39 s on 16 vCPUs (Intel Xeon).", "HSE06+SOC single point with band energies (14 atoms, 16 k-points, bands at 2 k-points): 3.7 min on 16 vCPUs (Intel Xeon).", "Together these used 84 vCPU-minutes."]}}